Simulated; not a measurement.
{"formula": "KAl(BH4)4", "space_group": "Fddd", "property": "electric field gradients and quadrupole couplings", "method": {"name": "r²SCAN", "program": "dft", "known_error": "In our tests on 74 crystals, 83 quadrupole couplings of various elements lay typically 10% from the measured ones, and within 25% four times in five, though small ones can be far off."}, "notes": ["The gradients are for atoms at rest. Vzz is the tensor's principal value of largest size. A coupling is the size of eQVzz/h, for the isotope's tabulated quadrupole moment Q (Stone, IAEA, INDC(NDS)-0833, 2021). A site's number counts its element's sites in the structure's order.", "Our tests had no ²H.", "The remaining notes are on the crystal's structure and ground state.", "The gap in r²SCAN is typically 20 to 30% too narrow, by our tests."], "values": {"sites": {"K": {"Vzz_1e21_V_per_m2": -0.94, "asymmetry": 0.12, "isotope": "39K", "quadrupole_coupling_size_MHz": 1.37, "highest_NQR_line_MHz": 0.686}, "Al": {"Vzz_1e21_V_per_m2": 1.27, "asymmetry": 0.01, "Vzz_axis": "along b", "isotope": "27Al", "quadrupole_coupling_size_MHz": 4.5, "highest_NQR_line_MHz": 1.35}, "B": {"Vzz_1e21_V_per_m2": -1.12, "asymmetry": 0.43, "isotope": "11B", "quadrupole_coupling_size_MHz": 1.1, "highest_NQR_line_MHz": 0.565}, "H1": {"Vzz_1e21_V_per_m2": 1.94, "asymmetry": 0.04, "isotope": "2H", "quadrupole_coupling_size_MHz": 0.134, "highest_NQR_line_MHz": 0.102}, "H2": {"Vzz_1e21_V_per_m2": 1.56, "asymmetry": 0.42, "isotope": "2H", "quadrupole_coupling_size_MHz": 0.108, "highest_NQR_line_MHz": 0.092}, "H3": {"Vzz_1e21_V_per_m2": 1.5, "asymmetry": 0.45, "isotope": "2H", "quadrupole_coupling_size_MHz": 0.104, "highest_NQR_line_MHz": 0.09}, "H4": {"Vzz_1e21_V_per_m2": 1.98, "asymmetry": 0.04, "isotope": "2H", "quadrupole_coupling_size_MHz": 0.137, "highest_NQR_line_MHz": 0.104}}}, "structure": {"origin_choice": 2, "cell": {"a": 9.733, "b": 12.135, "c": 14.653}, "sites": [["K", "8a", 0.125, 0.125, 0.125], ["Al", "8b", 0.125, 0.125, 0.625], ["B", "32h", 0.0233, 0.3074, 0.9774], ["H", "32h", 0.0149, 0.0469, 0.8049], ["H", "32h", 0.013, 0.3437, 0.7914], ["H", "32h", 0.0535, 0.0003, 0.6787], ["H", "32h", 0.1116, 0.279, 0.2909]], "relaxed_in": "r²SCAN", "starting_structure": "a calculated one from the Materials Project"}, "ground_state": {"method": "r²SCAN", "program": "dft", "energy_above_hull_meV_per_atom": 0, "magnetic_order": "none"}, "notes_on_the_results": {"notes": ["By Löwdin's projections, Al's p orbital along the axis of Vzz holds 0.43 electrons, and the two across it 0.42 each on average. These counts move charge from anions to cations, so they compare only between sites with like neighbours, and to about 0.03 electron. In our tests an imbalance of under 0.2 electron followed the gradient poorly."]}, "run_times": {"this_property": ["r²SCAN single point with electric field gradients (44 atoms, 105 k-points): 6 s on 16 vCPUs (AMD EPYC).", "r²SCAN single point (44 atoms, 105 k-points): 8 s on 16 vCPUs (AMD EPYC).", "Together these used 3.7 vCPU-minutes."]}}